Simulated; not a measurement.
{"formula": "Li2S", "space_group": "Fm-3m", "property": "relaxed structure and ground state", "method": {"name": "SCAN", "program": "VASP 6.6.1", "in_general": "The crystal is relaxed with density functional theory in VASP, a plane-wave PAW code, using SCAN, a meta-GGA functional, with spin. DFT starts from a learned potential's guess (PET-MAD or PET-OMat) where that lies near the starting structure, and from the starting structure too where the guess goes far. A few collinear magnetic orders are tried wherever a moment survives, and the relaxation keeps the starting symmetry unless such an order lowers it. All this is at 0 K, for perfectly ordered crystals, without zero-point energy, spin–orbit coupling, a Hubbard U or long-range dispersion forces. VASP gives the energies, forces and stresses, and our own optimiser moves the atoms and the cell, with the stress corrected for the finite cutoff."}, "values": {"volume_Å3_per_atom": 15.29, "density_g_per_cm3": 1.66, "formation_energy_eV_per_atom": -1.535, "band_gap_eV": 3.88, "least_direct_gap_eV": 5.0, "magnetic_order": "none"}, "structure": {"cell": {"a": 5.682}, "sites": [["Li", "8c", 0.25, 0.25, 0.25], ["S", "4a", 0, 0, 0]], "relaxed_in": "SCAN", "starting_structure": "a measured one from the Crystallography Open Database", "before_relaxation": {"space_group": "Fm-3m", "cell": {"a": 5.723}, "sites": [["Li", "8c", 0.25, 0.25, 0.25], ["S", "4a", 0, 0, 0]]}}, "measured": ["Measured at an unlisted temperature: a = 5.723 Å (Solid State Ionics, Proc. Symp. A2 Int. Conf. Adv. Mater. 1991, 325, 1992; COD 1539542). The relaxed volume is 2.1% smaller."], "notes_on_the_results": {"notes": ["Relaxed Li₂S: space group Fm-3m, 3 atoms in the primitive cell, 15.29 Å³ per atom, 1.66 g/cm³", "Neighbours: Li has 4 S at 2.46 Å [LiS₄ tetrahedron]. S has 8 Li at 2.46 Å [SLi₈ cube]. The shortest Li–Li distance is 2.84 Å.", "Formation energy: −1.535 eV per atom, from bcc Li (space group Im-3m) and orthorhombic S₈ (space group Fddd).", "Magnetism: no moments survive from a start with parallel spins.", "Band gap (SCAN): 3.88 eV, indirect, from Γ to X. The least direct gap is 5.00 eV, at Γ."]}, "run_times": {"this_calculation": ["VASP, SCAN single point, 2 runs (3 atoms): 20 s (5×5×5 k-mesh, spin-polarised, light settings) and 30 s (432 k-points) on 4 vCPUs (Intel Xeon).", "The learned potential PET-OMat, finite-difference Hessian to precondition DFT's relaxation (3 atoms): 8 s on 4 vCPUs (Intel Xeon).", "VASP, SCAN relaxation (3 atoms, 5×5×5 k-mesh, 3 steps): 56 s on 4 vCPUs (Intel Xeon).", "VASP, SCAN single point with band energies (3 atoms, 6×6×6 k-mesh, bands at 56 k-points): 59 s on 4 vCPUs (Intel Xeon).", "Together these used 12 vCPU-minutes."]}}